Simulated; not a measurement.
{"formula": "Ca6Pd5Pt", "space_group": "Cmmm", "property": "relaxed structure and formation energy", "method": {"name": "r²SCAN", "program": "our DFT code", "known_error": "On alloys and other crystals with few anions or none in our tests, it missed measured formation enthalpies by 0.05 eV per atom and volumes by 1.5% on average. Its competing phases and elements may have used any of our builds. Put on one zero, their energies agreed within 0.13 meV per atom in nine of ten, but about one magnetic run in fifty ended in another state."}, "notes": ["A learned potential took the relaxation's first steps, and DFT finished it. No distortion of lower symmetry was looked for, except any that an order of spins or orbitals brings, so the crystal may be unstable against one.", "The values with spin–orbit coupling rest on a further run, with no atom moved. All the others leave it out. In our tests on six compounds, our DFT code and VASP differed by 0.01 eV per atom on average in the coupling's effect on the formation energy.", "The hull is built from a list of measured and predicted phases of these elements, in the same method. Most of those were relaxed by a learned potential and then loosely by DFT, which in a few left the potential's cell as it was.", "In our tests the cohesive energies of 22 transition metals missed by 0.4 eV per atom on average, and a compound carries its elements' errors in proportion.", "The states at the Fermi level are averaged over about 0.1 eV.", "A label such as Ca1 counts that element's sites, in the structure's order.", "The formation energy is relative to fcc Ca, fcc Pd (ferromagnetic in r²SCAN, unlike the real metal; the moments lower that metal by about 10 meV per Pd atom) and fcc Pt.", "Our list of phases has no other structure of this formula, so none was compared."], "structure": {"cell": {"a": 4.948, "b": 14.852, "c": 6.98}, "sites": [["Ca", "4k", 0, 0, 0.2541], ["Ca", "8n", 0, 0.3351, 0.2514], ["Pd", "2b", 0.5, 0, 0], ["Pd", "4i", 0, 0.1671, 0], ["Pd", "4j", 0, 0.1699, 0.5], ["Pt", "2c", 0.5, 0, 0.5]], "relaxed_in": "r²SCAN", "before_relaxation": {"source": "a calculated one from the Alexandria database", "space_group": "Cmmm", "cell": {"a": 4.96, "b": 14.875, "c": 7.107}, "sites": [["Ca", "4k", 0, 0, 0.2538], ["Ca", "8n", 0, 0.335, 0.2511], ["Pd", "2b", 0.5, 0, 0], ["Pd", "4i", 0, 0.167, 0], ["Pd", "4j", 0, 0.1696, 0.5], ["Pt", "2c", 0.5, 0, 0.5]]}}, "values": {"formation_energy_eV_per_atom": -0.712, "energy_above_hull_meV_per_atom": 14, "cohesive_energy_eV_per_atom": 3.94, "band_gap_eV": 0.0, "states_at_fermi_level_per_eV_per_atom": 0.33, "unenhanced_sommerfeld_coefficient_mJ_per_K2_per_mol_of_atoms": 0.78, "density_g_per_cm3": 6.26, "volume_Å3_per_atom": 21.37, "magnetic_order": "none", "formation_energy_with_spin_orbit_eV_per_atom": -0.696, "band_gap_with_spin_orbit_eV": 0.0, "states_at_fermi_level_with_spin_orbit_per_eV_per_atom": 0.34, "dimensions_of_bonding": 3, "is_polar": false, "nearest_neighbours_Å": {"Ca–Pt": 3.0, "Ca–Pd": 3.01}, "neighbours": {"Ca1": "2 Pt at 3.01 Å, 6 Pd (2 at 3.04 and 4 at 3.05 Å) and 6 Ca (1 at 3.43, 4 at 3.48 and 1 at 3.55 Å)", "Ca2": "1 Pt at 3.00 Å, 7 Pd at 3.01 to 3.05 Å and 6 Ca at 3.47 to 3.54 Å", "Pd1": "8 Ca (4 at 3.01 and 4 at 3.04 Å), 2 Pt at 3.49 Å and 4 Pd at 3.50 Å", "Pd2": "8 Ca (4 at 3.03 and 4 at 3.05 Å) and 6 Pd (4 at 3.49 and 2 at 3.50 Å)", "Pd3": "8 Ca (2 at 3.01, 4 at 3.02 and 2 at 3.05 Å), 4 Pd (2 at 3.43 and 2 at 3.49 Å) and 2 Pt at 3.53 Å", "Pt": "8 Ca (4 at 3.00 and 4 at 3.01 Å) and 6 Pd (2 at 3.49 and 4 at 3.53 Å)"}, "lowest_mixture_of_other_formulas": [{"formula": "CaPd", "space_group": "Cmcm", "share_of_atoms": 0.667, "formation_energy_eV_per_atom": -0.67, "structure_is_by_analogy": true}, {"formula": "Ca3Pt2", "space_group": "R-3", "share_of_atoms": 0.208, "formation_energy_eV_per_atom": -0.911, "structure_is_from": "the Materials Project"}, {"formula": "CaPd2", "space_group": "Fd-3m", "share_of_atoms": 0.125, "formation_energy_eV_per_atom": -0.716, "structure_is_from": "the Materials Project"}], "energy_above_that_mixture_meV_per_atom": 14}, "notes_on_the_results": {"notes": ["The relaxed crystal is itself among the listed phases, one from Alexandria.", "No lower state came from starting with parallel spins."]}, "run_times": {"relaxation_and_ground_state": ["The learned potential PET-MAD, first guess at the structure, which DFT may not use (12 atoms): 10 s on 4 vCPUs (Intel Xeon).", "Our DFT code, r²SCAN single point, 4 runs (12 atoms): from 12 s (144 k-points, spin-polarised, light settings) to 21 s (48 k-points, spin-polarised) on 4 vCPUs (AMD EPYC), summing to 67 s.", "Our DFT code, r²SCAN single point (12 atoms, 360 k-points): 15 s on 16 vCPUs (AMD EPYC).", "Our DFT code, r²SCAN relaxation (12 atoms, 144 k-points, 4 steps): 13 s on 16 vCPUs (AMD EPYC).", "Our DFT code, r²SCAN single point with band energies (12 atoms, 200 k-points, bands at 190 k-points): 15 s on 16 vCPUs (AMD EPYC).", "Our DFT code, r²SCAN single point with density of states (12 atoms, 72 k-points, 576-point k-mesh for the density of states): 14 s on 16 vCPUs (AMD EPYC).", "Our DFT code, r²SCAN+SOC single point with density of states (12 atoms, 72 k-points, 576-point k-mesh for the density of states): 43 s on 16 vCPUs (AMD EPYC).", "Together these used 32 vCPU-minutes."]}}